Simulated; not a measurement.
{"formula": "TiNb2Au", "space_group": "P4/mmm", "property": "orbital make-up of the electronic states", "method": {"name": "r²SCAN, with Löwdin's projections of the states", "program": "our DFT code", "known_error": "In our tests on 61 crystals, our DFT code and VASP agreed within 0.05 eV on a centre and 1 point on a share nine times in ten, but another choice of orbitals often changes a share by 10 to 60% of itself, and typically moves a centre by 0.1 eV, or by 0.3 for an early metal's d and 0.7 for a metal's p."}, "notes": ["Our DFT code projects the states on free atoms' orbitals, made orthogonal by Löwdin's method, and our own script averages over energy, so counts and shares are approximate.", "A shell's centre is the mean energy of the middle 80% of its filled states, over all its element's atoms, and its marks are the means around their 10% and 90% points. Its count includes its share of the bonds, so a formally empty shell has one too.", "Energies are from the Fermi level, and states are counted down to −12 eV, or −17 for Ti 3d and Nb 4d. A shell may have gaps between its marks, so its centre is a mean and needn't be a level. Weight in a distant band can pull a mark far out, and the centre too.", "Densities of states are of both spins, and are converged to about 5%, except beside narrow peaks and in dips. Those at the Fermi level are averaged over about 0.1 eV, so beside a steep edge they take in its tail.", "The rest of the states lies in shells that aren't named, such as most elements' outer s, or in no orbital, as between the atoms. Most metals' empty p shells aren't projected on, so their neighbours' counts and shares take in part of that weight.", "These states are calculated without spin–orbit coupling, which would split Au 5d."], "caution": "The crystal's structure or ground state is in some doubt; see the notes after the results.", "values": {"filled_shells": {"Ti 3d": {"electrons_per_atom": 2.8, "centre_eV": -1.53, "lower_mark_eV": -5.0, "upper_mark_eV": -0.2}, "Nb 4d": {"electrons_per_atom": 4.4, "centre_eV": -1.76, "lower_mark_eV": -4.7, "upper_mark_eV": -0.4}, "Au 5d": {"electrons_per_atom": 9.4, "centre_eV": -5.42, "lower_mark_eV": -5.9, "upper_mark_eV": -4.0}}, "states_at_the_fermi_level_per_eV_per_atom": 1.0, "mean_states_per_eV_per_atom_in_ranges_from_the_fermi_level": {"−1.5 to 0 eV": 1.16, "−0.3 to 0 eV": 1.02, "0 to 0.3 eV": 1.01, "0 to 1.5 eV": 0.84}, "shares_at_the_fermi_level_percent": {"Nb 4d": 52, "Ti 3d": 30, "Au 5d": 5, "the rest": 12}, "states_at_the_fermi_level_per_eV_per_atom_of_its_element": {"Ti 3d": 1.22, "Nb 4d": 1.05, "Au 5d": 0.22}}, "structure": {"cell": {"a": 3.904, "c": 4.539}, "sites": [["Ti", "1a", 0, 0, 0], ["Nb", "2e", 0, 0.5, 0.5], ["Au", "1c", 0.5, 0.5, 0]], "relaxed_in": "r²SCAN", "starting_structure": "a calculated one from the Alexandria database"}, "ground_state": {"method": "r²SCAN", "program": "our DFT code", "energy_above_hull_meV_per_atom": 100, "magnetic_order": "none"}, "notes_on_the_results": {"notes": ["Within 1.5 eV of the Fermi level the density of states, per eV and atom and averaged over about 0.1 eV, is highest (1.57) at −0.75 eV. It stays above half of that from −2.28 to +0.72 eV, which reaches beyond those 1.5 eV. Within 1.5 eV of the Fermi level it is lowest (0.61) at +0.95 eV.", "The remaining notes are on the crystal's structure and ground state.", "Another structure of this formula, one from our own calculations in space group Ama2, lies 99 meV per atom below the crystal."]}, "run_times": {"this_property": ["Our DFT code, r²SCAN single point with density of states (4 atoms, 648 k-points, 4,335-point k-mesh for the density of states): 30 s on 4 vCPUs (Intel Xeon)."]}}